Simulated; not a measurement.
{"formula": "TlAg2CaF8", "space_group": "P2/m", "property": "plasma frequency and Fermi velocity", "method": {"name": "r²SCAN", "program": "The DFT code and BoltzTraP2 26.3.1", "known_error": "In our tests on 28 metals, its plasma frequencies missed the measured ones by 13% in the median and were mostly too high, most of all in the magnets Fe and FeSn, at 1.7 and 2.6 times the measured."}, "notes": ["BoltzTraP2 interpolated the bands from 927 irreducible k-points. The sums over the Fermi surface are at 300 K, without spin–orbit coupling. The plasma frequency is Drude's, unscreened. All electrons are taken to have one mean free path λ, which isn't calculated. Correlations that make electrons heavier are left out.", "These are the figures of the magnetic order that is given, and can change much with that order.", "The remaining notes are on the crystal's structure and ground state.", "Without a U, r²SCAN can turn an insulating oxide or halide with moments into a metal.", "r²SCAN can give a metal moments that are too large, or that the real one lacks, and can choose the wrong order."], "caution": "The crystal's structure or ground state is in some doubt; see the notes after the results.", "values": {"plasma_frequency_eV": 0.58, "rms_fermi_velocity_1e5_m_per_s": 0.79, "resistivity_times_mean_free_path_1e-16_ohm_m2": 128, "lowest_plasma_frequency_eV": 0.28, "highest_plasma_frequency_eV": 0.9, "resistivity_times_mean_free_path_along_best_axis_1e-16_ohm_m2": 57.1, "resistivity_times_mean_free_path_along_worst_axis_1e-16_ohm_m2": 363, "spin_polarisation_of_current_percent": -100}, "structure": {"cell": {"a": 5.511, "b": 3.977, "c": 7.523, "beta": 93.24}, "sites": [["Tl", "1a", 0, 0, 0], ["Ag", "2n", 0.4994, 0.5, 0.2533], ["Ca", "1c", 0, 0, 0.5], ["F", "2m", 0.2313, 0, 0.25], ["F", "2m", 0.2367, 0, 0.7734], ["F", "2n", 0.2357, 0.5, 0.014], ["F", "2n", 0.2442, 0.5, 0.5122]], "relaxed_in": "r²SCAN", "starting_structure": "a calculated one from the Alexandria database"}, "ground_state": {"method": "r²SCAN", "program": "dft", "energy_above_hull_meV_per_atom": 29, "magnetic_order": "ferromagnetic", "kind_of_order_is_decided_in_this_method": false}, "notes_on_the_results": {"notes": ["The plasma frequency is 0.90 eV along c, 0.32 along b and 0.28 normal to the bc plane, with a root mean square of 0.58.", "The resistivity times λ is 57.1 × 10⁻¹⁶ Ω m² along c, 321 along b and 363 normal to the bc plane, with a harmonic mean of 128.", "The mean plasma frequency is 0.00 eV for the majority spin and 0.58 eV for the minority spin, which add in squares. In these sums the two spins have 0.00 and 0.28 states per eV and atom. With one relaxation time, the current's spin polarisation is 100%, in favour of the minority spin.", "The remaining notes are on the crystal's structure and ground state.", "The magnetic order is undecided, since the lowest states are too close to rank with confidence.", "The ground state's Fermi level lies about 0.2 eV above a gap of about 0.3 eV, with 1 electron between them for every 12 atoms, and about 0.2 eV below a gap of about 1.0 eV, with 1 hole between them for every 12 atoms."]}, "run_times": {"this_property": ["r²SCAN single point with band energies, 6 runs (12 atoms, 640 k-points, spin-polarised): from 13 s (bands at 126 k-points) to 54 s (bands at 320 k-points) on 16 vCPUs, summing to 3.6 min.", "BoltzTraP2, band interpolation and Boltzmann transport, 3 runs (12 atoms, 2 bands): from 2 s (126 irreducible k-points) to 4 s (927 irreducible k-points) on 4 vCPUs (AMD EPYC), summing to 8 s.", "Together these used 58 vCPU-minutes."]}}